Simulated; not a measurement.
{"property": "adsorption energy", "adsorbate": "SiHMe3", "adsorbate_name": "trimethylsilane", "adsorbate_formula": "C3H10Si", "surface": "α-cristobalite SiO₂(101) with 4.9 single silanols per nm²", "series": ["Adsorption of trimethylsilyl compounds, Me3SiX, on α-cristobalite SiO₂(101) with 4.9 single silanols per nm², changing the group X", "Adsorption of the methylsilanes on α-cristobalite SiO₂(101) with 4.9 single silanols per nm², changing the number of methyl groups", "Adsorption of SiHMe3 on hydroxylated crystalline oxides, changing the oxide", "Adsorption of SiHMe3 on hydroxylated SiO₂, changing its form and face", "Adsorption of SiHMe3 on the metals, nitrides and oxides that meet in selective deposition, changing the surface", "Adsorption of SiHMe3 on α-cristobalite SiO₂(101), changing how the surface is ended"], "definition": "The energy of the slab with one adsorbate, less those of the relaxed clean slab and the free adsorbate, so that a negative one means binding. It has no zero-point, thermal or spin–orbit term.", "method": "Plane-wave PAW DFT, with a dipole correction and Gaussian smearing of 0.01 eV, extrapolated to none. r²SCAN+rVV10 relaxed the slabs at a cutoff of 570 eV with the Γ point. rev-vdW-DF2, RPBE-D3, HSE06-D3 and ωB97M-V are self-consistent single points on those structures, at 510 eV (570 for ωB97M-V). D3 is the dftd3 library's, with zero damping for RPBE and Becke–Johnson damping for HSE06. The free adsorbate is in a box, at Γ, relaxed from a conformer that the learned potential OrbMol chose. The DFT code's cutoffs are the middle of a smooth edge, and its single points have its search for lower electronic states. The slab's runs have no spin, and that with the adsorbate was tested for a magnetic state.", "slab": "The slab was cut from the bulk crystal, with two sheets of tetrahedra. Its lowest layers are held at the bulk's places, and their cut bonds are capped with H. Its top was annealed with the learned potential PET-MAD-S 1.6, and r²SCAN+rVV10 then chose among several forms. Its cell has 64 O, 32 Si and 16 H, and one adsorbate on one side, which is 0.61 per nm².", "search": "The learned potential PET-MAD with D3 and another learned potential proposed poses from 240 starts and 48 further moves. DFT took a few steps in 10 trials, and went on to relax 4. The search was for the whole molecule, and didn't look for its reactions, whose products may lie much lower. Starts were put in contact, so a barrier may lie between the gas and a structure here.", "known_errors": "Against 14 measured energies of small molecules on hydroxylated silica, r²SCAN+rVV10 failed our check. It missed them by 0.51 eV on average (95% of their mean), mostly binding too strongly, and changes between like cases by 0.30 eV (326%). The other methods' errors in the energies were 83% in rev-vdW-DF2, 78% in RPBE-D3, 101% in HSE06-D3 and 93% in ωB97M-V. All but one of those cases set a powder against the best site of a small patch of glass, which has deep hollows and strained Si. They leave out additions across a Si–O bond, by a rule made after the first results. On quartz, the one crystal, r²SCAN+rVV10's error was 5%. None of those adsorbates had Si. In 76 adsorptions of molecules on silicon and, less often, its oxide and nitride, mostly weak ones, the mean differences from our values corrected to CCSD(T) were 8% (0.05 eV) for r²SCAN+rVV10, 10% for rev-vdW-DF2, 12% for ωB97M-V, 15% for RPBE-D3 and 17% for HSE06-D3. In 70 random cases, two searches that were at least as thorough as this one differed by over 0.05 eV in five (by up to 1.2 eV, or about 50%), and in a sixth only one of them found a minimum with the molecule whole. So a lower structure is missed in a few per cent or more. In 25 cases, 1.3 to 2 times the area moved the energy by 0.02 eV on average (1%), and 0.19 at most. In 27 cases on nine crystalline faces, a slab half as thick again moved it by 0.01 eV on average (1%) and 0.08 at most, but on rutile TiO₂(110) the thickness moved it by up to 0.3 eV (12%).", "adsorption_energy_eV": {"r²SCAN+rVV10": -0.42, "rev-vdW-DF2": -0.38, "RPBE-D3": -0.39, "HSE06-D3": -0.49, "ωB97M-V": -0.43}, "agreement": "The 5 functionals agree on the sign. They span 0.11 eV, or 26% of r²SCAN+rVV10's value.", "in_r²SCAN+rVV10": {"geometry": {"about": "A bond here is a distance within 0.4 Å of the sum of two covalent radii, or 0.3 Å with H.", "binding": "No atom of it is within bonding distance of the surface, and it has no ordinary hydrogen bond.", "pair_that_comes_nearest_to_a_bond_ang": {"adsorbate H to surface H": 1.71}, "height_of_its_lowest_C_over_the_outermost_O_ang": 1.11, "its_most_changed_bonds_free_and_adsorbed_ang": {"Si–H": [[1.492, 1.508]]}, "largest_move_in_the_slab_but_for_H_ang": {"O": 0.32}, "shortest_distance_to_its_periodic_images_ang": 8.48}, "parts_of_the_energy_eV": {"straining_the_slab": 0.05, "straining_the_adsorbate": 0.02, "joining_the_two_in_those_shapes": -0.49}, "rVV10's_term_within_the_whole_eV": -0.24, "bader_charges_e": {"net_on_the_adsorbate's_atoms": 0.03}, "dipole_of_the_free_adsorbate_debye": 0.62, "shift_of_the_vacuum_level_on_adsorption_eV": -0.22, "structure": {"about": "In Å, from the slab's nearest atom, with z along the outward normal.", "cell_ang": [[12.857, 0.0, 0.0], [-2.052, 12.692, 0.0], [0.0, 0.0, 29.0]], "adsorbate": ["Si -0.56 -2.12 1.74", "H -0.12 -0.69 1.56", "C -1.01 -2.33 3.54", "H -0.16 -2.11 4.20", "H -1.32 -3.36 3.74", "H -1.83 -1.67 3.83", "C 0.88 -3.21 1.27", "H 1.68 -3.14 2.01", "H 1.30 -2.94 0.31", "H 0.57 -4.26 1.21", "C -2.05 -2.40 0.66", "H -2.39 -3.43 0.77", "H -2.87 -1.74 0.93", "H -1.84 -2.24 -0.40"], "nearest_atoms_of_the_slab": ["H 0.00 0.00 0.00", "O 0.12 0.49 -0.83", "O -1.89 -5.79 -0.47", "O -1.52 -0.72 -2.62", "O -0.30 -4.06 -1.81", "O 3.95 -2.73 -0.80", "O -2.88 -4.19 -2.24", "O 0.82 -1.67 -2.26", "O -4.02 -0.85 -1.80", "O 2.22 -3.81 -2.50", "Si 0.74 -3.22 -2.73", "H -5.31 -3.48 -0.35", "O -5.63 -2.58 -0.46", "Si -1.57 -5.06 -1.89", "Si -0.01 -0.28 -2.25", "H -4.23 -5.96 -0.46", "Si -2.99 -0.07 -2.77", "H 3.57 -0.30 -0.37", "H -1.59 -6.70 -0.37", "Si 3.77 -3.43 -2.26", "H 4.85 -2.70 -0.45", "Si -5.29 -1.85 -1.88"]}}, "orbital_levels_from_the_vacuum_eV": {"about": "A thin slab's edges differ from a thick crystal's, and may be those of either face. An empty level within 1.2 eV of the vacuum is left out.", "r²SCAN+rVV10": {"clean_slab_over_the_whole_zone": {"highest_filled": -8.31, "lowest_empty": -1.59}, "free_adsorbate": {"highest_filled": -7.49}, "with_the_adsorbate_on_the_mesh": {"highest_filled": -7.7, "lowest_empty": -1.35, "shares_of_those_on_the_adsorbate": [0.98, 0.07]}}, "HSE06": {"clean_slab_over_the_whole_zone": {"highest_filled": -9.17, "lowest_empty": -1.4}, "free_adsorbate": {"highest_filled": -8.15}, "with_the_adsorbate_on_the_mesh": {"highest_filled": -8.34, "shares_of_those_on_the_adsorbate": [0.99]}}}, "runs_below": "They are those on the slab with its adsorbate, and any that ran out of memory. The references' had like inputs, and are left out with their warnings. The first steps were stopped after six on purpose, which the DFT code can call a failure.", "run_times": ["relaxations with a learned potential, and not DFT (126 atoms): 36 s on one shared H100.", "search for poses with the learned potential PET-MAD-S 1.6.0 and D3 (126 atoms): 1,555 s on 16 vCPUs (AMD EPYC).", "r²SCAN+rVV10 first steps from several poses in the DFT code, 3 runs (126 atoms): 203 to 432 s each on 8 vCPUs (AMD EPYC, Intel Xeon).", "r²SCAN+rVV10 relaxation, 4 runs (126 atoms): 42 to 216 s each on 8 vCPUs (AMD EPYC).", "r²SCAN+rVV10 single point, 2 runs (126 atoms): 132 to 317 s each on 8 vCPUs (AMD EPYC, Intel Xeon).", "rev-vdW-DF2 and RPBE single points (126 atoms): 128 s on 8 vCPUs (Intel Xeon).", "HSE06 single point (126 atoms): 14 s on one H200.", "ωB97M-V single point (126 atoms): 21 s on one H200."]}